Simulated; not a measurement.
{"formula": "Ba3Sr2In3", "space_group": "Immm", "property": "electric field gradients and quadrupole couplings", "method": {"name": "r²SCAN", "program": "dft", "known_error": "These runs use the DFT code's usual PAW data, as the ground state did."}, "notes": ["The gradients are for atoms at rest. Vzz is the tensor's principal value of largest size. A coupling is the size of eQVzz/h, for the isotope's tabulated quadrupole moment Q (Stone, IAEA, INDC(NDS)-0833, 2021). A site's number counts its element's sites in the structure's order.", "Spin–orbit coupling is left out, which can move the gradients at and beside In. In our tests it moved some heavy elements' by next to nothing, and Bi's in Bi₂Se₃ by over half.", "The gradients are those of the magnetic state, whose order, uneven filling of the orbitals or slight distortion can give a site a gradient or an asymmetry that the structure's symmetry forbids. Where it makes a site's atoms differ, the largest is given. An NQR line leaves out the hyperfine field of that order, which would split it."], "caution": "Some of these results are doubtful; see the notes after them.", "values": {"sites": {"Ba1": {"Vzz_1e21_V_per_m2": -1.13, "asymmetry": 0.64, "isotope": "137Ba", "quadrupole_coupling_size_MHz": 6.42, "highest_NQR_line_MHz": 3.42}, "Ba2": {"Vzz_1e21_V_per_m2": -3.01, "asymmetry": 0.71, "isotope": "137Ba", "quadrupole_coupling_size_MHz": 17.2, "highest_NQR_line_MHz": 9.28}, "Sr": {"Vzz_1e21_V_per_m2": 4.81, "asymmetry": 0.04, "isotope": "87Sr", "quadrupole_coupling_size_MHz": 35.5, "highest_NQR_line_MHz": 5.91}, "In1": {"Vzz_1e21_V_per_m2": -1.2, "asymmetry": 0.19, "Vzz_axis": "along a", "isotope": "115In", "quadrupole_coupling_size_MHz": 22.4, "highest_NQR_line_MHz": 3.72}, "In2": {"Vzz_1e21_V_per_m2": -2.11, "asymmetry": 0.55, "Vzz_axis": "along b", "isotope": "115In", "quadrupole_coupling_size_MHz": 39.3, "highest_NQR_line_MHz": 6.39}}}, "structure": {"cell": {"a": 4.274, "b": 6.208, "c": 25.885}, "sites": [["Ba", "2a", 0, 0, 0], ["Ba", "4j", 0.5, 0, 0.386], ["Sr", "4i", 0, 0, 0.2206], ["In", "2c", 0.5, 0.5, 0], ["In", "4j", 0.5, 0, 0.1162]], "relaxed_in": "r²SCAN", "starting_structure": "a calculated one from the Alexandria database"}, "ground_state": {"method": "r²SCAN", "program": "dft", "energy_above_hull_meV_per_atom": 78, "magnetic_order": "antiferromagnetic"}, "notes_on_the_results": {"notes": ["At In1, a coarser mesh of k-points changes the gradient by 15%.", "At Ba1, Ba2 and Sr, a coarser mesh of k-points may change the gradient by up to a quarter, or by 0.04 × 10²¹ V/m² where it is small.", "The remaining notes are on the crystal's structure and ground state.", "Only some starts reach its moments, and DFT often gives such a metal moments that the real one lacks, so this one's may not be real."]}, "run_times": {"this_property": ["r²SCAN single point with electric field gradients (16 atoms, 288 k-points, spin-polarised): 71 s on 16 vCPUs (Intel Xeon).", "r²SCAN single point with electric field gradients on a coarser k-mesh as a check (16 atoms, 140 k-points, spin-polarised): 57 s on 16 vCPUs (Intel Xeon).", "Together these used 34 vCPU-minutes."]}}